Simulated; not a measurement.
{"step": "CH3C(C)(CH3)NH2* → CH3C(C)CH3* + NH2*", "face": "Ru(0001)", "about": "Part of a network of reactions for the thermal atomic layer deposition of Ru on itself. The slab was cut from the crystal at rev-vdW-DF2's lattice (a = 2.711, c = 4.276 Å), and is 6.4 Å thick, with its lowest 50% of atoms held. In rev-vdW-DF2's tests of this slab with Cl, CO and an adatom, a finer k-mesh than the energies' moved an energy of adsorption by up to 0.01 eV (0.5%), a wider cell (where the site was the same) by 0.01 eV (0.6%), and more held layers by 0.07 eV (3.3%), where the percentages are of those energies' mean size.", "method": "Plane-wave PAW DFT in our DFT code. rev-vdW-DF2 made the structures and vibrations, from starts that learned potentials proposed, and r²SCAN+rVV10, optB88-vdW and RPBE are single points on those structures. optB88-vdW is close kin to rev-vdW-DF2, so their agreement shows little, and RPBE has no dispersion, so it binds large fragments too weakly. A star marks what is adsorbed. Each fragment is alone in its cell on a clean face, where a film that grows is crowded and rough. Energies are electronic, with no zero-point energy unless they say so. The slab is Ru64, with its lowest 32 atoms held, in a cell of 1.02 nm² by 25 Å, with a dipole correction. Its k-mesh is 2×2 shifted for structures and 3×3 shifted for energies, which are extrapolated from a Gaussian smearing of 0.2 eV. Each energy had a search for lower electronic states. rev-vdW-DF2's also tested for a magnet, and the other methods have spin only where it found one. Wavenumbers are with the slab held still, so by the reduced mass the stretch of a bond to one of its atoms is too low, by up to about half where that atom is much the lighter. Reactants and products are each at their lowest found, and apart, from runs that aren't among those timed here. Atoms count as bonded within 1.22 times the sum of their covalent radii plus 0.1 Å, and hollows of different stacking aren't told apart.", "search": "The learned potential PET-MAD began 18 scans and 40 guesses with the bonds half made, and refined the lowest, which it also tried at 24 other places. Another learned potential climbed from 32 copies of the lowest tops. DFT tried 3 of the lowest paths, and a lower one may exist. Moves between sites and conformers are taken to be faster than the step. One calculator jumped between all these structures, which is the likely cause of any warning on its trajectory's energy.", "known_errors": ["Against 15 barriers of small molecules on Ru, Rh, Ir and NiAl, derived from measurements (three are those of functionals that match molecular beams, one of them RPBE), the mean absolute error was 0.41 eV (46% of the mean size) in rev-vdW-DF2, 0.50 (55%) in r²SCAN+rVV10, 0.35 (39%) in optB88-vdW and 0.16 (18%) in RPBE. On average rev-vdW-DF2 put the 7 from the gas 0.56 eV (77%) too low, the 5 splittings on the surface 0.29 eV (31%) too low and the 3 recombinations 0.28 eV (22%) too high. In rev-vdW-DF2, 29 differences between them of over 0.2 eV (0.87 on average) were 58% off, and 86% had the right sign. So rev-vdW-DF2 missed our pass mark (0.2 eV and 25%, with differences under 50% off and 85% right in sign). RPBE met it. Trends between faces are barely tested. No measured case had a halogen, a precursor or a large ligand, or was on Mo or a silicide.", "A random 162 steps were searched again on PET-MAD alone, about three times as hard and from another seed. In rev-vdW-DF2 its top was over 0.1 eV lower (about 14% of a typical barrier) in 24, and that much higher in 11. Only 10 of the lower ones were converged saddles that lead to the products, and those were at most 0.5 eV lower.", "As a test of the program alone, VASP made r²SCAN+rVV10 single points on the same structures for 1099 steps of smaller fragments without spin. Its barriers differed from our DFT code's by a mean 0.004 eV (0.6% of their mean size), and by at most 0.03."], "outcome": "The top is a saddle that was converged on DFT's forces, with a negative curvature along its mode. DFT relaxations from its two sides gave the structures before and after it. Those could stop at 0.05 eV/Å, so either may be a shelf and no true minimum.", "top_above_the_reactants_eV": {"rev-vdW-DF2": 0.97, "r²SCAN+rVV10": 1.0, "optB88-vdW": 0.95, "RPBE": 1.05, "range": "0.10 eV, 10% of their mean size (0.05 eV without RPBE)"}, "reaction_energy_eV": {"rev-vdW-DF2": -0.39, "r²SCAN+rVV10": -0.44, "optB88-vdW": -0.38, "RPBE": -0.31, "range": "0.13 eV, 34% of their mean size (0.06 eV without RPBE)", "signs": "agree"}, "rates": {"about": "By transition-state theory, at kT/h over the highest in free energy of the top and the two sides, with no tunnelling, diffusion or count of equivalent paths. Where two fragments meet, a constant is per site, and is to be multiplied by both coverages. The adsorbate's atoms vibrate harmonically on a rigid slab, with imaginary modes and those under 50 cm⁻¹ raised to that, which understates the entropy of what is loosely bound.", "°C": [200, 300, 400], "forward": {"rev-vdW-DF2_zero_point_change_to_the_top_eV": -0.12, "rev-vdW-DF2_prefactor_over_the_top_at_300_°C_per_s": "1.4e+13", "log10_rate_constant_per_s": {"rev-vdW-DF2": [4.0, 5.6, 6.8], "r²SCAN+rVV10": [3.6, 5.4, 6.6], "optB88-vdW": [4.1, 5.8, 7.0], "RPBE": [3.1, 4.9, 6.2], "range": [1.0, 0.9, 0.8], "range_without_RPBE": [0.5, 0.4, 0.4]}}, "backward": {"rev-vdW-DF2_zero_point_change_to_the_top_eV": 0.0, "rev-vdW-DF2_prefactor_over_the_top_at_300_°C_per_s": "5.3e+12", "log10_rate_constant_per_s": {"rev-vdW-DF2": [-1.8, 0.8, 2.6], "r²SCAN+rVV10": [-2.6, 0.1, 2.0], "optB88-vdW": [-1.5, 1.0, 2.7], "RPBE": [-1.8, 0.8, 2.6], "range": [1.1, 0.9, 0.7], "range_without_RPBE": [1.1, 0.9, 0.7]}}}, "in_rev-vdW-DF2": {"apart": {"CH3C(C)(CH3)NH2*": "C to 3 Ru; N to 1 Ru", "CH3C(C)CH3*": "C to 3 Ru; C to 1 Ru", "NH2*": "N to 2 Ru"}, "along_the_path": {"before": {"eV_against_the_top_on_the_structures_mesh": -0.97, "parting_C2–N11_Å": 1.51, "bonded": "C to 3 Ru; N to 1 Ru"}, "top": {"eV_against_the_top_on_the_structures_mesh": 0.0, "parting_C2–N11_Å": 2.08, "bonded": "C to 3 Ru; N to 1 Ru"}, "after": {"eV_against_the_top_on_the_structures_mesh": -0.81, "parting_C2–N11_Å": 3.03, "bonded": "C to 3 Ru; N to 2 Ru"}}, "at_the_top": {"bonds_to_the_slab_Å": {"C1–Ru(s)": [2.03, 2.04, 2.04], "N11–Ru(s)": [2.13]}, "own_bonds_Å": {"C1–C2": 1.45, "C2–C3": 1.5, "C2–C7": 1.5}, "bader_charge_e": -0.51, "bader_charges_e": {"C1": -0.52, "C2": 0.08, "C3": 0.01, "C7": 0.02, "N11": -0.99}, "work_function_eV": {"clean": 5.3, "with_it": 4.04}, "d_band_centre_of_the_bonded_atoms_when_clean_eV": -1.46, "largest_move_of_a_slab_atom_Å": 0.13, "wavenumbers_cm-1": "484i 83 96 106 216 221 233 271 294 344 420 451 533 574 615 677 719 826 892 967 1002 1033 1181 1255 1336 1350 1401 1406 1425 1426 1463 2911 2914 2969 2971 3003 3008 3328 3439", "structure_Å": "C1 0.00 0.00 1.26; C2 -0.07 0.60 2.58; C3 -1.28 0.31 3.42; H4 -1.19 -0.73 3.79; H5 -2.20 0.35 2.82; H6 -1.34 0.98 4.29; C7 1.21 0.82 3.34; H8 2.01 1.21 2.69; H9 1.56 -0.16 3.71; H10 1.06 1.48 4.20; N11 -0.51 2.53 1.96; H12 -1.44 2.57 2.39; H13 0.15 3.10 2.49; Ru(s) -1.43 -0.83 0.07; Ru(s) 1.42 -0.82 0.07; Ru(s) -0.02 1.66 0.07"}}, "run_times": ["a search for a fragment's poses with the learned potential PET-MAD (77 atoms): 500 s on 16 vCPUs (AMD EPYC).", "a search for a step's saddles with the learned potential PET-MAD (77 atoms): 1,289 s on 16 vCPUs (AMD EPYC).", "rev-vdW-DF2 search for a saddle and its ends in our DFT code, with the learned potential PET-MAD choosing the steps, 2 runs (77 atoms): 398 to 573 s each on 16 vCPUs (AMD EPYC).", "rev-vdW-DF2 relaxation of a slab in our DFT code (64 atoms): 29 s on 16 vCPUs (AMD EPYC).", "rev-vdW-DF2 single point on a slab in our DFT code, with a search for lower electronic states, 3 runs (64 to 77 atoms): 18 to 395 s each on 16 vCPUs (AMD EPYC).", "r²SCAN+rVV10 single point on a slab in our DFT code, with a search for lower electronic states, 2 runs (64 to 77 atoms): 115 to 226 s each on 16 vCPUs (AMD EPYC).", "optB88-vdW single point on a slab in our DFT code, with a search for lower electronic states, 2 runs (64 to 77 atoms): 35 to 69 s each on 16 vCPUs (AMD EPYC).", "RPBE single point on a slab in our DFT code, with a search for lower electronic states, 2 runs (64 to 77 atoms): 31 to 54 s each on 16 vCPUs (AMD EPYC).", "searches for saddles and their ends with a learned potential, and not DFT (77 atoms): 12 s on one shared H100.", "rev-vdW-DF2 force constants of an adsorbate by finite differences in our DFT code, 3 runs (77 atoms): 330 to 547 s each on 16 vCPUs (AMD EPYC)."]}